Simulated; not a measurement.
{"material": "amorphous P₀.₆Ta₀.₄O₂.₅ on GaN", "family": "amorphous insulators on GaN and silicon carbide", "design": {"channel": "GaN", "host": "P", "guest": "Ta", "share": 0.4, "nitrogen": 0}, "what": "band alignment of amorphous P₀.₆Ta₀.₄O₂.₅ on GaN(0001)", "method": "The line-up is the mean of 10 stacks in r²SCAN, and the insulator's edges are the median of 6 vibrating cells in dielectric-dependent PBE0. All were quenched with the learned potential PET-MAD. The channel's edges are HSE06's, with spin–orbit coupling. The code is our DFT code, but for the channel's lattice and spin–orbit shift and the permittivity, which are VASP's. The interfaces are abrupt, with no interlayer. A stack has a gap if r²SCAN gives it over 0.3 eV at its one k-point. The others are averaged in, and the barriers are unsound if they are the majority. The optical permittivity is from r²SCAN in VASP.", "check_against_measurements": {"summary": "Barriers for holes were compared with 18 photoemission values from three groups, mostly of simple oxides on GaN. A change of insulator within one group's values was 0.63 eV off, against 1.03 eV for predicting no change, but among the metal oxides alone it was hardly better than predicting no change. Barriers for electrons failed the same check (1.6 eV off, no better than no change), and oxynitrides, the interface's own dipole and the other properties are unchecked.", "properties": {"barrier for holes": {"bar": "missed, with an error in a change of 0.63 eV, where 0.5 was allowed and predicting no change gives 1.03", "least_change_taken_as_resolved": "0.65 eV"}}, "failed": {"barrier for electrons": "an error in a change of 1.63 eV, against a bar of 0.50 and 1.60 for predicting no change"}}, "caveats": ["The hybrid's gaps of these glasses can miss those of real films by about 2 eV either way. Silica's is 9.9 eV against a measured 8.9 (Afanas'ev and Stesmans, 2000), and MgO's barriers on GaN are 2.3 eV for holes and 0.1 for electrons, against a measured 1.2 and 2.8 (Supardan and colleagues, 2019)."], "caution": "Some of these results are doubtful; see the notes after them.", "percent_of_stacks_with_a_gap": 90.0, "channel_gap_ev": 3.154, "values": {"electron_barrier_ev": 2.383, "hole_barrier_ev": 1.127, "insulator_gap_ev": 6.663, "density_g_cm3": 4.004, "optical_permittivity": 2.794}, "standard_errors_of_sampling": {"electron_barrier_ev": 0.191, "hole_barrier_ev": 0.21, "insulator_gap_ev": 0.223, "density_g_cm3": 0.132, "optical_permittivity": 0.092}, "definitions": "The barrier for holes is the channel's valence edge less the insulator's, and that for electrons is the insulator's conduction edge less the channel's. By our own rule, the glass's valence edge passes over one filled level for every 20 anions, which in oxides usually puts it 0.2 to 0.7 eV under the highest, and with nitrogen can put it further. Its conduction edge passes over up to as many empty levels that are spread over fewer than ten atoms.", "notes_on_the_results": {"known_limit": "Against 12 measured cases on GaN and SiC, ten of this method's conduction edges were within about 0.8 eV, as often high as low. MgO's was about 3 eV too low, and that of an oxide of Al and Ti 1.5 eV too high. So a change in the barrier for electrons between insulators was no better than predicting none. "}, "run_times": ["r²SCAN and HSE06 on the channel's crystal in our DFT code (4 atoms): 11 s on 16 vCPUs (Intel Xeon).", "melt, quench and vibrations of the glass with PET-MAD, 6 runs (105 atoms): 1,530 to 1,684 s each on 4 vCPUs (AMD EPYC).", "r²SCAN relaxation of the glass in our DFT code, 6 runs (105 atoms): 184 to 747 s each on 16 vCPUs (AMD EPYC).", "levels of the glass in our DFT code, once with HSE06 and twice with dielectric-dependent PBE0, 6 runs (105 atoms): 225 to 333 s each on 16 vCPUs (AMD EPYC).", "melt and quench of the insulator on the channel with PET-MAD, 10 runs (282 atoms): 1,010 to 1,637 s each on 16 vCPUs (AMD EPYC, Intel Xeon).", "r²SCAN relaxation of the stack in our DFT code, 10 runs (372 atoms): 543 to 917 s each on 16 vCPUs (AMD EPYC)."]}